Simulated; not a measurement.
{"formula": "C12H10Br3N3O2", "space_group": "P-1", "property": "spin–orbit splittings at the band edges", "method": {"name": "r²SCAN with spin–orbit coupling", "program": "dft", "known_error": "In our tests on 11 semiconductors with no atom heavier than tellurium, r²SCAN's split-off energies were typically 5% under the measured ones (in Carrier and Wei, arXiv:cond-mat/0403409), while its gaps are usually too narrow, and its spin splittings have had only one test against measurement (Sakano et al., arXiv:1205.3005)."}, "notes": ["The bands, and so the gap, were made self-consistent with spin–orbit coupling, with no atom moved.", "The crystal has an inversion, which with time reversal keeps every level twofold, so no band's spins are split.", "Coordinates of k are in the reciprocal axes of the conventional cell."], "caution": "The crystal's structure or ground state is in some doubt; see the notes after the results.", "values": {"r²SCAN_gap_without_the_coupling_eV": 1.37, "r²SCAN_gap_with_the_coupling_eV": 1.37, "valence_top_at": "zone-boundary point k = (0.5, 0.5, 0.5)", "conduction_bottom_at": "Γ", "valence_spin_splitting_meV": 0, "valence_spin_splitting_coefficient_α_eV_Å": 0, "conduction_spin_splitting_meV": 0, "conduction_spin_splitting_coefficient_α_eV_Å": 0}, "structure": {"cell": {"a": 7.275, "b": 9.707, "c": 10.575, "alpha": 88.63, "beta": 74.32, "gamma": 71.86}, "sites": [["C", "2i", 0.1063, 0.2345, 0.4699], ["C", "2i", 0.1067, 0.1752, 0.3533], ["C", "2i", 0.1855, 0.3475, 0.4696], ["C", "2i", 0.2119, 0.1495, 0.1144], ["C", "2i", 0.2204, 0.2338, 0.0044], ["C", "2i", 0.2364, 0.3484, 0.2358], ["C", "2i", 0.2366, 0.0005, 0.0972], ["C", "2i", 0.2349, 0.1735, 0.8824], ["C", "2i", 0.2409, 0.4085, 0.3516], ["C", "2i", 0.2559, 0.029, 0.8678], ["C", "2i", 0.2554, 0.4323, 0.1176], ["C", "2i", 0.2608, 0.9359, 0.973], ["H", "2i", 0.0387, 0.0924, 0.3496], ["H", "2i", 0.0391, 0.193, 0.5605], ["H", "2i", 0.1919, 0.3936, 0.5602], ["H", "2i", 0.2375, 0.4299, 0.9287], ["H", "2i", 0.2412, 0.2404, 0.7989], ["H", "2i", 0.2836, 0.5063, 0.345], ["H", "2i", 0.2821, 0.7261, 0.0273], ["H", "2i", 0.2887, 0.7537, 0.8664], ["H", "2i", 0.3323, 0.6706, 0.5441], ["H", "2i", 0.4755, 0.6523, 0.4052], ["O", "2i", 0.2795, 0.5516, 0.1203], ["O", "2i", 0.3617, 0.7234, 0.4656], ["N", "2i", 0.1888, 0.2219, 0.2356], ["N", "2i", 0.2276, 0.3732, 0.0127], ["N", "2i", 0.3005, 0.7913, 0.9515], ["Br", "2i", 0.2702, 0.5378, 0.7342], ["Br", "2i", 0.2739, 0.8679, 0.23], ["Br", "2i", 0.3098, 0.9458, 0.6961]], "relaxed_in": "r²SCAN+rVV10", "starting_structure": "a measured one from the Crystallography Open Database"}, "ground_state": {"method": "r²SCAN+rVV10", "program": "dft", "energy_above_hull_meV_per_atom": 262, "magnetic_order": "none"}, "notes_on_the_results": {"notes": ["Without the coupling, neither edge is a threefold level that lies clear of the other bands, so no split-off energy is given.", "The remaining notes are on the crystal's structure and ground state.", "Its volume ends 5% smaller than in the measured structure from which it began. The calculation leaves out thermal and zero-point expansion.", "In our tests on crystals of molecules, so narrow a gap in r²SCAN+rVV10 was typically 25 to 40% narrower than HSE06's, which may itself be too narrow."]}, "run_times": {"this_property": ["r²SCAN single point, 2 runs (60 atoms): 16 s (18 k-points) and 31 s (60 k-points) on 16 vCPUs (Intel Xeon).", "r²SCAN single point with band energies, 3 runs (60 atoms, 18 k-points): from 26 s (bands at 15 k-points) to 68 s (bands at 52 k-points) on 16 vCPUs (Intel Xeon), summing to 2.4 min.", "r²SCAN+SOC single point with band energies (60 atoms, 18 k-points, with a search for the band edges over many further k-points): 50 s on 16 vCPUs (Intel Xeon).", "Together these used 64 vCPU-minutes."]}}